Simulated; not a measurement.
{"formula": "LaIn", "space_group": "P4/mmm", "property": "plasma frequency and Fermi velocity", "method": {"name": "r²SCAN", "program": "The DFT code and BoltzTraP2 26.3.1", "known_error": "In our tests on 28 metals, its plasma frequencies missed the measured ones by 13% in the median and were mostly too high, most of all in the magnets Fe and FeSn, at 1.7 and 2.6 times the measured."}, "notes": ["BoltzTraP2 interpolated the bands from 5130 irreducible k-points. The sums over the Fermi surface are at 300 K, without spin–orbit coupling. The plasma frequency is Drude's, unscreened. All electrons are taken to have one mean free path λ, which isn't calculated. Correlations that make electrons heavier are left out."], "caution": "The crystal's structure or ground state is in some doubt; see the notes after the results.", "structure": {"cell": {"a": 3.688, "c": 4.506}, "sites": [["La", "1a", 0, 0, 0], ["In", "1d", 0.5, 0.5, 0.5]], "relaxed_in": "r²SCAN", "starting_structure": "a calculated one from the Alexandria database"}, "values": {"plasma_frequency_eV": 3.53, "rms_fermi_velocity_1e5_m_per_s": 4.88, "resistivity_times_mean_free_path_1e-16_ohm_m2": 23.3, "lowest_plasma_frequency_eV": 2.8, "highest_plasma_frequency_eV": 3.85, "resistivity_times_mean_free_path_along_best_axis_1e-16_ohm_m2": 19.6, "resistivity_times_mean_free_path_along_worst_axis_1e-16_ohm_m2": 37.4}, "ground_state": {"method": "r²SCAN", "program": "dft", "energy_above_hull_meV_per_atom": 21, "magnetic_order": "none"}, "notes_on_the_results": {"notes": ["The plasma frequency is 3.85 eV in the ab plane and 2.80 along c, with a root mean square of 3.53. On their own k-mesh, these sums have 0.61 states per eV and atom at the Fermi level.", "The resistivity times λ is 19.6 × 10⁻¹⁶ Ω m² in the ab plane and 37.4 along c, with a harmonic mean of 23.3.", "The remaining notes are on the crystal's structure and ground state.", "The crystal lies 21 meV per atom above another structure of this formula, one from our own calculations in space group I4/mmm."]}, "run_times": {"this_property": ["r²SCAN single point with band energies, 8 runs (2 atoms, 720 k-points): from 5 s (bands at 305 k-points) to 16 s (bands at 1,911 k-points) on 4 vCPUs (AMD EPYC), summing to 66 s.", "r²SCAN single point with band energies (2 atoms, 720 k-points, bands at 5,130 k-points): 11 s on 16 vCPUs (AMD EPYC).", "BoltzTraP2, band interpolation and Boltzmann transport, 4 runs (2 atoms, 3 bands): from 10 s (120 irreducible k-points) to 39 s (1,911 irreducible k-points) on 4 vCPUs (AMD EPYC), summing to 75 s.", "BoltzTraP2, band interpolation and Boltzmann transport (2 atoms, 3 bands, 5,130 irreducible k-points): 2.1 min on 32 vCPUs (Intel Xeon).", "Together these used 80 vCPU-minutes."]}}